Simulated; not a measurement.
{"formula": "SrAlH4I", "space_group": "C2/m", "property": "orbital make-up of the electronic states", "method": {"name": "r²SCAN, with Löwdin's projections of the states", "program": "our DFT code", "known_error": "In our tests on 61 crystals, our DFT code and VASP agreed within 0.05 eV on a centre and 1 point on a share nine times in ten, but another choice of orbitals often changes a share by 10 to 60% of itself, and typically moves a centre by 0.1 eV, or by 0.3 for an early metal's d and 0.7 for a metal's p."}, "notes": ["Our DFT code projects the states on free atoms' orbitals, made orthogonal by Löwdin's method, and our own script averages over energy, so counts and shares are approximate.", "A shell's centre is the mean energy of the middle 80% of its filled states, over all its element's atoms, and its marks are the means around their 10% and 90% points. Its count includes its share of the bonds, so a formally empty shell has one too.", "Energies are from the valence-band top, and states are counted down to −12 eV, or −17 for Al 3p and I 5p. A shell may have gaps between its marks, so its centre is a mean and needn't be a level. Weight in a distant band can pull a mark far out, and the centre too.", "The shares of the highest filled and the lowest empty state are means over any states that are degenerate with them. Those within 0.3 eV can differ, since a flatter band nearby can outweigh that state.", "The rest of the states lies in shells that aren't named, such as most elements' outer s, or in no orbital, as between the atoms. Most metals' empty p shells aren't projected on, so their neighbours' counts and shares take in part of that weight.", "The empty d shell of Sr is projected on for the shares, and not for the counts.", "The d shell of Sr is wide enough to take in part of the neighbours' states, so its weight in the filled states can be too high.", "These states are calculated without spin–orbit coupling, which would split I 5p.", "The remaining notes are on the crystal's structure and ground state.", "The gap in r²SCAN is typically 20 to 30% too narrow, by our tests."], "structure": {"cell": {"a": 12.801, "b": 6.18, "c": 6.507, "beta": 89.72}, "sites": [["Sr", "4i", 0.2193, 0, 0.2711], ["Al", "4i", 0.088, 0, 0.7238], ["H", "4i", 0.0353, 0, 0.3219], ["H", "4i", 0.1106, 0, 0.9647], ["H", "8j", 0.1465, 0.2048, 0.6074], ["I", "4i", 0.3648, 0, 0.8418]], "relaxed_in": "r²SCAN", "starting_structure": "a calculated one from the Alexandria database"}, "values": {"filled_shells": {"Al 3p": {"electrons_per_atom": 1.8, "centre_eV": -2.44, "lower_mark_eV": null, "upper_mark_eV": -1.3}, "H 1s": {"electrons_per_atom": 1.3, "centre_eV": -2.62, "lower_mark_eV": -5.6, "upper_mark_eV": -0.9}, "I 5p": {"electrons_per_atom": 5.7, "centre_eV": -1.04, "lower_mark_eV": -2.2, "upper_mark_eV": -0.3}}, "shares_within_0.3_eV_of_the_valence_band_top_percent": {"I 5p": 80, "H 1s": 13, "Sr 4d": 3, "Al 3p": 1, "the rest": 3}, "shares_within_0.3_eV_of_the_conduction_band_bottom_percent": {"Sr 4d": 73, "Al 3p": 16, "I 5p": 3, "H 1s": 1, "the rest": 6}, "shares_of_the_highest_filled_state_percent": {"I 5p": 79, "H 1s": 15, "Sr 4d": 2, "Al 3p": 1, "the rest": 4}, "shares_of_the_lowest_empty_state_percent": {"Sr 4d": 75, "Al 3p": 18, "I 5p": 3, "H 1s": 1, "the rest": 4}}, "ground_state": {"method": "r²SCAN", "program": "our DFT code", "energy_above_hull_meV_per_atom": 34, "magnetic_order": "none"}, "notes_on_the_results": {"notes": ["Part of Al 3p lies far down, among the s bands, which pull its lower mark down to −4.3 eV, so that isn't given as a value."]}, "run_times": {"this_property": ["Our DFT code, r²SCAN single point with density of states, 2 runs (14 atoms, 100 k-points, 900-point k-mesh for the density of states): 20 to 46 s each on 16 vCPUs (Intel Xeon).", "Of these, the runs added for the analysis of the shells (methods run: r²SCAN) used 12 vCPU-minutes.", "Of these, the runs added for the analysis of the band edges (methods run: r²SCAN) used 5.3 vCPU-minutes.", "A calculation may also rest on runs that weren't added for it."]}}